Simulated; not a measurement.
{"formula": "KHgPS4", "space_group": "P2_1/m", "property": "spin–orbit splittings at the band edges", "method": {"name": "r²SCAN with spin–orbit coupling", "program": "dft", "known_error": "In our tests on 11 semiconductors with no atom heavier than tellurium, r²SCAN's split-off energies were typically 5% under the measured ones (in Carrier and Wei, arXiv:cond-mat/0403409), while its gaps are usually too narrow, and its spin splittings have had only one test against measurement (Sakano et al., arXiv:1205.3005)."}, "notes": ["The bands, and so the gap, were made self-consistent with spin–orbit coupling, with no atom moved.", "The crystal has an inversion, which with time reversal keeps every level twofold, so no band's spins are split.", "Coordinates of k are in the reciprocal axes of the conventional cell.", "The remaining notes are on the crystal's structure and ground state.", "The gap in r²SCAN+rVV10 is typically 20 to 30% too narrow, by our tests."], "caution": "The crystal's structure or ground state is in some doubt; see the notes after the results.", "values": {"r²SCAN_gap_without_the_coupling_eV": 1.69, "r²SCAN_gap_with_the_coupling_eV": 1.68, "valence_top_at": "near k = (0.48, 0, −0.46)", "conduction_bottom_at": "zone-boundary point k = (0, 0, 0.5)", "valence_spin_splitting_meV": 0, "valence_spin_splitting_coefficient_α_eV_Å": 0, "conduction_spin_splitting_meV": 0, "conduction_spin_splitting_coefficient_α_eV_Å": 0}, "structure": {"cell": {"a": 6.139, "b": 6.85, "c": 8.472, "beta": 105.62}, "sites": [["K", "2e", 0.2536, 0.25, 0.0703], ["Hg", "2e", 0.2258, 0.25, 0.5474], ["P", "2e", 0.8049, 0.25, 0.6987], ["S", "2e", 0.5796, 0.25, 0.4662], ["S", "2e", 0.6547, 0.25, 0.8799], ["S", "4f", -0.0222, 0.5152, 0.283]], "relaxed_in": "r²SCAN+rVV10", "starting_structure": "a calculated one from the Alexandria database"}, "ground_state": {"method": "r²SCAN+rVV10", "program": "dft", "energy_above_hull_meV_per_atom": 40, "magnetic_order": "none"}, "notes_on_the_results": {"notes": ["Without the coupling, neither edge is a threefold level that lies clear of the other bands, so no split-off energy is given.", "The remaining notes are on the crystal's structure and ground state.", "The crystal's strongest bonds, judged by their lengths, formed layers before its relaxation, and now form a three-dimensional network."]}, "run_times": {"this_property": ["r²SCAN single point (14 atoms, 30 k-points): 15 s on 4 vCPUs (Intel Xeon).", "r²SCAN single point (14 atoms, 120 k-points): 8 s on 16 vCPUs (Intel Xeon).", "r²SCAN single point with band energies (14 atoms, 30 k-points, bands at 87 k-points): 14 s on 16 vCPUs (Intel Xeon).", "r²SCAN single point with band energies, 2 runs (14 atoms, 30 k-points, bands at 22 k-points): 22 to 25 s each on 4 vCPUs (Intel Xeon).", "r²SCAN+SOC single point with band energies (14 atoms, 30 k-points, with a search for the band edges over many further k-points): 50 s on 16 vCPUs (Intel Xeon).", "Together these used 23 vCPU-minutes."]}}